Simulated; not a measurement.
{"formula": "In4Ga5", "space_group": "I4/mmm", "property": "orbital make-up of the electronic states", "method": {"name": "r²SCAN, with Löwdin's projections of the states", "program": "our DFT code", "known_error": "In our tests on 61 crystals, our DFT code and VASP agreed within 0.05 eV on a centre and 1 point on a share nine times in ten, but another choice of orbitals often changes a share by 10 to 60% of itself, and typically moves a centre by 0.1 eV, or by 0.3 for an early metal's d and 0.7 for a metal's p."}, "notes": ["Our DFT code projects the states on free atoms' orbitals, made orthogonal by Löwdin's method, and our own script averages over energy, so counts and shares are approximate.", "A shell's centre is the mean energy of the middle 80% of its filled states, over all its element's atoms, and its marks are the means around their 10% and 90% points. Its count includes its share of the bonds, so a formally empty shell has one too.", "Energies are from the Fermi level, and states are counted down to −17 eV. A shell may have gaps between its marks, so its centre is a mean and needn't be a level. Weight in a distant band can pull a mark far out, and the centre too.", "Densities of states are of both spins, and are converged to about 5%, except beside narrow peaks and in dips. Those at the Fermi level are averaged over about 0.1 eV, so beside a steep edge they take in its tail.", "The rest of the states lies in shells that aren't named, such as most elements' outer s, or in no orbital, as between the atoms.", "These states are calculated without spin–orbit coupling, which would split In 5p."], "caution": "The crystal's structure or ground state is in some doubt; see the notes after the results.", "values": {"filled_shells": {"In 5s": {"electrons_per_atom": 1.2, "centre_eV": -4.55, "lower_mark_eV": -8.9, "upper_mark_eV": -0.9}, "In 5p": {"electrons_per_atom": 1.7, "centre_eV": -4.07, "lower_mark_eV": -8.8, "upper_mark_eV": -0.7}, "Ga 4s": {"electrons_per_atom": 1.3, "centre_eV": -5.08, "lower_mark_eV": -9.4, "upper_mark_eV": -1.2}, "Ga 4p": {"electrons_per_atom": 1.8, "centre_eV": -3.87, "lower_mark_eV": -8.6, "upper_mark_eV": -0.6}}, "states_at_the_fermi_level_per_eV_per_atom": 0.35, "mean_states_per_eV_per_atom_in_ranges_from_the_fermi_level": {"−1.5 to 0 eV": 0.41, "−0.3 to 0 eV": 0.39, "0 to 0.3 eV": 0.32, "0 to 1.5 eV": 0.41}, "shares_at_the_fermi_level_percent": {"Ga 4p": 41, "In 5p": 27, "In 5s": 15, "Ga 4s": 15, "the rest": 2}, "states_at_the_fermi_level_per_eV_per_atom_of_its_element": {"In 5s": 0.12, "In 5p": 0.21, "Ga 4s": 0.092, "Ga 4p": 0.26}}, "structure": {"cell": {"a": 9.009, "c": 4.813}, "sites": [["In", "8i", 0.3216, 0, 0], ["Ga", "2a", 0, 0, 0], ["Ga", "8h", 0.3436, 0.3436, 0]], "relaxed_in": "r²SCAN", "starting_structure": "a calculated one from the Alexandria database"}, "ground_state": {"method": "r²SCAN", "program": "our DFT code", "energy_above_hull_meV_per_atom": 105, "magnetic_order": "none"}, "notes_on_the_results": {"notes": ["Within 1.5 eV of the Fermi level the density of states, per eV and atom and averaged over about 0.1 eV, is highest (0.49) at +0.50 eV. Within 1.5 eV of the Fermi level it is lowest (0.31) at +0.20 eV.", "The remaining notes are on the crystal's structure and ground state.", "The crystal's relaxation moved far from the starting structure."]}, "run_times": {"this_property": ["Our DFT code, r²SCAN single point with density of states (9 atoms, 9×9×9 k-mesh, 16×16×16 k-mesh for the density of states): 34 s on 16 vCPUs (AMD EPYC)."]}}